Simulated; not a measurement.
{"formula": "Eu2H2IBr", "space_group": "P4mm", "property": "refractive index and optical absorption", "method": {"name": "r²SCAN+rVV10 by independent particles, moved to HSE06's gap, without excitons, local fields, phonons or spin–orbit coupling", "program": "dft", "known_error": "We have no test on magnets, and in our tests on 54 other crystals with direct gaps over 1.2 eV, it missed the refractive index measured below the gap by 3% on average."}, "notes": ["Spin–orbit coupling, which is left out, narrows the band gap by an estimated 0.24 eV, and may move the onsets by as much.", "The onsets share the error of HSE06's gap. In our tests on three rock-salt chalcogenides of divalent europium, HSE06's gap was 1 to 1.5 eV narrower than the measured one, and we have no test on its other compounds.", "The remaining notes are on the crystal's structure and ground state.", "r²SCAN can make the volume of a compound of divalent Eu 5% too small.", "r²SCAN puts europium's filled 4f states too high, so the real gap may be much wider than r²SCAN's.", "With spin–orbit coupling a gap in r²SCAN+rVV10 is usually too narrow, so it needn't be nearer the real one than the gap without.", "r²SCAN+rVV10 can choose the wrong magnetic order, or give one to a crystal that really has none."], "caution": "Some of these results are doubtful; see the notes after them.", "values": {"refractive_index_at_long_wavelengths": 2.13, "electronic_permittivity": 4.55, "refractive_index_at_589_nm": 2.27, "refractive_index_at_589_nm_by_polarisation": {"across c": 2.28, "along c": 2.24}, "birefringence_at_long_wavelengths": 0.024, "birefringence_at_589_nm": 0.039, "abbe_number": null, "onset_of_direct_absorption_at_1_per_μm_eV": 2.58, "onset_above_band_gap_eV": 0.06, "onset_of_direct_absorption_at_10_per_μm_eV": 2.99, "direct_absorption_at_589_nm_per_μm": 0, "efficiency_of_an_ideal_solar_cell_0.5_μm_thick_by_direct_absorption_percent": 10.6}, "structure": {"cell": {"a": 4.161, "c": 7.729}, "sites": [["Eu", "1a", 0, 0, 0], ["Eu", "1b", 0.5, 0.5, 0.332], ["H", "2c", 0.5, 0, 0.1758], ["I", "1a", 0, 0, 0.536], ["Br", "1b", 0.5, 0.5, 0.8643]], "relaxed_in": "r²SCAN+rVV10", "starting_structure": "a calculated one, made by putting other elements into a structure from the Materials Project or the Crystallography Open Database and relaxing it with the learned potential PET-OMat"}, "ground_state": {"method": "r²SCAN+rVV10", "program": "dft", "energy_above_hull_meV_per_atom": 5, "magnetic_order": "ferromagnetic"}, "notes_on_the_results": {"notes": ["Every transition is moved up by 1.78 eV, which makes the least direct gap 2.55 eV, as in HSE06. The band gap in HSE06 is 2.51 eV, and without phonons nothing is absorbed between the two.", "The transition across r²SCAN+rVV10's least direct gap, at Z, is weak: its Kane energy 2|p|²/m is 0.21 eV, as a mean over polarisations (0.31 across c and 0.00 along c). That is summed over the 3 transitions within about 0.03 eV of the lowest. No transition at that point up to 3.0 eV higher has a mean Kane energy of 1 eV.", "Some polarisation reaches 1 per μm at 2.56 eV, and at 2.80 eV all of them do, a spread of 0.23 eV. By axis, it is first reached at 2.56 eV across c and 2.80 eV along c.", "Up to 10 eV, the mean ε₂, smoothed by 0.1 eV, has peaks of 3.1 at 3.5 eV and 6.9 at 8.0 eV.", "The mean index rises by 0.2113 from 656 to 486 nm, for an Abbe number of 6.0, which doesn't count, since the crystal absorbs at or near those wavelengths.", "Sunlight (AM1.5G) offers 6.0 mA/cm² above the band gap of 2.51 eV, of which a film 500 nm thick on a mirror, with no reflection at its front, absorbs 5.2. With only the radiative loss of a perfect absorber with that gap, a film's efficiency would be 10.6%. That is as uncertain as the absorption near the edge.", "The shift exceeds the gap that it corrects, so the strength of the absorption near the edge is uncertain. Where that absorption is strong, the index is uncertain too, even at long wavelengths. In a magnet one shift for all transitions is crude, and those within an ion's own shell, which colour many such crystals, are missing. If p, d or f levels of I form a band edge, spin–orbit coupling mixes them, which can brighten a weak or forbidden transition, though not one that parity forbids, and can shrink the spread between polarisations. r²SCAN+rVV10 misplaces the f levels of Eu, so the transitions from or to them are unreliable.", "The remaining notes are on the crystal's structure and ground state.", "The crystal's strongest bonds, judged by their lengths, formed layers before its relaxation, and now form a three-dimensional network."]}, "run_times": {"this_property": ["HSE06 single point with band energies (6 atoms, 75 k-points, bands at 7 k-points, spin-polarised): 21 s on 16 vCPUs (AMD EPYC).", "r²SCAN+rVV10 single point with independent-particle optics (6 atoms, 512 k-points, 87 bands, k·p interpolation between the k-points, spin-polarised): 2.5 min on 4 vCPUs (Intel Xeon).", "r²SCAN+rVV10 single point with independent-particle optics (6 atoms, 512 k-points, 1 k-point for the optics, 34 empty bands, spin-polarised): 2.3 min on 4 vCPUs (Intel Xeon).", "Together these used 25 vCPU-minutes."]}}